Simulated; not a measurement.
{"formula": "Tl2SeO4", "space_group": "Pnma", "property": "band gap under pressure", "method": {"name": "r²SCAN, from cells of slightly less and more volume with the shape and atoms relaxed, at 0 K", "program": "dft", "known_error": "In our tests of r²SCAN on nine mostly stiff crystals without moments, the gap's dE/d ln V was on average 1.0 eV from the measured one and its dE/dP 7 meV per GPa, though a soft crystal's error per GPa can be many times that."}, "notes": ["The slopes leave out spin–orbit coupling, which can change them.", "The remaining notes are on the crystal's structure and ground state.", "The gap in r²SCAN is typically 20 to 30% too narrow, by our tests.", "With spin–orbit coupling a gap in r²SCAN is usually too narrow, so it needn't be nearer the real one than the gap without."], "caution": "Some of these results are doubtful; see the notes after them.", "structure": {"cell": {"a": 8.008, "b": 5.874, "c": 11.257}, "sites": [["Tl", "4c", 0.0153, 0.25, 0.2226], ["Tl", "4c", 0.3252, 0.25, 0.9186], ["Se", "4c", 0.2933, 0.25, 0.5712], ["O", "4c", 0.2537, 0.25, 0.4265], ["O", "4c", 0.4953, 0.25, 0.5982], ["O", "8d", 0.2077, 0.0176, 0.6277]], "relaxed_in": "r²SCAN", "starting_structure": "a measured one from the Crystallography Open Database"}, "values": {"gap_slope_with_pressure_meV_per_GPa": null, "gap_slope_with_log_volume_eV": null, "least_direct_gap_slope_with_log_volume_eV": 2.37, "hydrostatic_bulk_modulus_GPa": 23.5}, "ground_state": {"method": "r²SCAN", "program": "dft", "energy_above_hull_meV_per_atom": 0, "band_gap_eV": 3.82, "band_gap_with_spin_orbit_eV": 3.63, "magnetic_order": "none"}, "notes_on_the_results": {"notes": ["With 2% less and more volume (steps of 0.02 in ln V), and the shape and atoms relaxed, the pressure changes by +0.50 and −0.43 GPa, which is a bulk modulus of 23.5 GPa. Each 1% of volume changes a by 0.35%, b by 0.04% and c by 0.60%.", "The r²SCAN gap changes by −43 meV when squeezed and by +31 meV when stretched. Those make no single slope, as the bottom of the conduction bands moves to another k-point when squeezed. The squeezed side alone gives a dE/d ln V of 2.15 eV and the stretched side 1.56, and neither counts as a result.", "The least direct gap changes by −44 meV when squeezed and by +51 meV when stretched, so its dE/d ln V is 2.37 eV and its dE/dP is −100.8 meV per GPa.", "The remaining notes are on the crystal's structure and ground state.", "The ground state's band edges weren't searched for again with spin–orbit coupling, so its gap with that may be too wide."]}, "run_times": {"this_property": ["r²SCAN relaxation in a fixed cell, 8 runs (28 atoms, 80 k-points): from 10 s (1 step) to 42 s (6 steps) on 16 vCPUs (AMD EPYC), summing to 4.3 min.", "r²SCAN single point with band energies, 3 runs (28 atoms, 16 k-points, bands at 37 k-points): 13 to 15 s each on 16 vCPUs (AMD EPYC), summing to 42 s.", "Together these used 80 vCPU-minutes."]}}